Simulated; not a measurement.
{"material": "amorphous SiO₂/largely crystalline HfO₂ with an oxide layer of 75% Ce and 25% Tc", "family": "dipole layers between amorphous silica and largely crystalline hafnia", "design": {"dopant": "Ce", "codopant": "Tc", "share": 25}, "added_cations_1e14_per_cm2": {"Ce": 5.44, "Tc": 1.81}, "method": "Learned potentials made this structure. NEP89 quenched the two films, and PET-MAD relaxed them, and then, with every mass set to 25 u, melted the middle of the stack at 5000 K, held it at 3200 K for 4.5 ps, cooled it to 1400 K in 9 ps and then to 100 K, and relaxed it. r²SCAN at 500 eV (PAW, Γ point, dipole correction) then relaxed it for up to 12 steps, towards 0.12 eV/Å. Atoms tagged 0 stayed where the potentials put them, and those tagged 2 moved as one body. The undoped stacks' and crystalline oxides' values were calculated beforehand in the DFT code, with the same PAW files. A threshold shift is the vacuum step of a blank, which is the same stack with a layer of HfO₂, less this stack's. In trials with Tc alone, no chain of bonds joined the silica to the hafnia in 8 of 11 cells. The shift of such a cell is that of two separate faces with the oxide between them, and not of a bonded gate stack.", "check_against_measurements": "This method missed its check: for six elements, differences between mean shifts were 0.32 V off, where 0.25 was allowed and predicting no change gives 0.44. That supports a large change's direction, and not its size. The other quantities are unchecked. No measured shift was compared for Ce. No measured shift was compared for Tc.", "limits": "There is no silicon channel, gate metal or fixed charge, and the layer was put at the interface by hand. The potentials have no explicit long-range electrostatics. PET-MAD's energies favour large dipoles more than r²SCAN's do, so it probably exaggerates differences between layers. The slab's free faces can set its gap. The melt's height is fixed by an assumed volume for each oxide, which the added thickness mostly repeats.", "note": "This is one small glass. Its step scatters from glass to glass by 0.6 to 1.2 V, depending on the layer, so only the mean of many is a prediction. A state's shares are as the DFT code divides it among the atoms, and another division would give other shares.", "zero_of_the_shifts": "The blank only adds HfO₂ to HfO₂, which should shift nothing, yet its vacuum step lies 0.26 ± 0.05 V from that of the stack with no layer, for an unknown cause. So the zero of these shifts is unsure by about that much, and those from the blank were mostly more negative than the measured ones.", "threshold_shift_of_all_cells_V": {"mean": -0.52, "standard_error": 0.061, "cells": 114, "mean_from_the_stack_with_no_layer": -0.253}, "r2SCAN": {"vacuum_step_hafnia_less_silica_eV": -0.87, "slab_gap_eV": 1.249, "highest_filled_state_shares": {"O": 0.92, "Si": 0.01, "Hf": 0.02, "Ce": 0.05, "Tc": 0.0}, "lowest_empty_state_shares": {"O": 0.06, "Si": 0.0, "Hf": 0.0, "Ce": 0.92, "Tc": 0.02}, "threshold_shift_V": -0.481, "largest_force_left_eV_per_angstrom": 1.622, "dopants": {"Ce": {"effective_coordination_number": 4.39, "oxygen_bond_angstrom": 2.203, "share_of_its_oxygens_on_Si": 0.48, "share_of_its_oxygens_on_Hf": 0.35}, "Tc": {"effective_coordination_number": 4.03, "oxygen_bond_angstrom": 1.737, "share_of_its_oxygens_on_Si": 0.0, "share_of_its_oxygens_on_Hf": 0.25}}, "Si_O_Si_bridges": 42, "oxygens_on_one_Si": 12, "O_O_bonds": 0}, "structure_from_the_learned_potentials": {"cell_angstrom": [10.5, 10.5, 30.0], "elements": "O O O O Si O O Si O Si O Si O O O O O Si Si O O Si Si Si O Si O O O Si O O O Si Si O O O Si O Si O O Si O Si O O Si O O O O O Si O O O O O O Si O Si Si O O O Si O O Si O O Hf O O O O O Hf O Hf Hf O O O Hf Hf O Hf Hf O O Hf Hf O O O O O O O O O Hf O O Hf Hf O O O O O O O Hf O O O Hf Hf Hf O Hf Hf O O O Hf O O O Hf O O O Hf O Hf O Hf O O O O O O Ce Tc O O Ce O O O Ce Tc O Ce Ce O Ce O O O O O O O", "tags": "111010101100111010101010011111110101000001110000000000011001110011110001112212122212112122222111111122121221212212112121112111222212211221112122111111111111111111111111111", "positions_angstrom": [[3.485, 5.507, 11.799], [7.84, 8.047, 9.92], [8.018, 0.084, 17.572], [5.884, 2.443, 5.524], [9.691, 2.245, 10.671], [0.564, 1.267, 5.439], [5.963, 9.72, 12.083], [8.22, 1.629, 8.324], [9.054, 5.944, 9.146], [4.371, 5.31, 10.466], [4.979, 0.571, 7.29], [3.121, 4.092, 7.707], [7.909, 8.464, 12.708], [1.396, 9.913, 10.006], [1.838, 7.741, 12.452], [8.508, 2.124, 5.285], [10.003, 8.18, 11.439], [9.2, 8.319, 5.901], [1.873, 8.699, 8.97], [8.0, 7.351, 5.295], [5.46, 0.688, 9.935], [5.835, 0.018, 8.543], [8.436, 7.707, 11.404], [1.862, 1.843, 8.801], [3.276, 1.653, 5.655], [4.648, 7.899, 8.939], [8.332, 1.842, 9.879], [3.456, 4.806, 9.16], [0.371, 5.724, 11.243], [0.892, 7.266, 11.279], [9.258, 3.816, 10.909], [1.435, 7.378, 9.766], [7.012, 6.582, 7.572], [9.432, 5.377, 10.615], [3.934, 6.487, 6.194], [3.455, 8.949, 9.222], [9.583, 1.3, 7.521], [5.411, 6.386, 5.5], [4.66, 1.943, 6.474], [0.157, 7.94, 5.252], [6.974, 6.236, 5.971], [1.359, 0.505, 12.386], [2.837, 1.567, 10.044], [8.532, 2.353, 15.356], [1.915, 0.639, 7.71], [9.534, 1.0, 5.918], [1.792, 3.168, 7.839], [2.84, 7.321, 5.335], [8.152, 7.243, 8.533], [7.395, 0.229, 8.136], [2.162, 9.77, 5.449], [4.149, 7.168, 7.636], [7.429, 4.682, 5.653], [3.195, 5.057, 6.419], [1.643, 8.293, 5.832], [5.799, 1.85, 12.249], [4.959, 6.812, 10.061], [9.048, 9.944, 5.65], [7.467, 2.858, 7.566], [2.0, 6.679, 17.994], [5.69, 4.408, 10.842], [6.342, 8.679, 13.262], [4.41, 3.12, 7.563], [1.981, 0.748, 6.064], [5.248, 0.527, 11.53], [0.461, 2.059, 9.713], [5.843, 8.901, 8.583], [9.48, 1.536, 12.068], [7.337, 3.072, 5.958], [9.196, 7.953, 7.504], [1.437, 8.235, 7.429], [2.26, 0.371, 11.061], [7.381, 2.547, 16.483], [0.474, 8.561, 21.118], [2.136, 0.522, 24.32], [0.384, 6.921, 24.744], [1.983, 1.542, 19.422], [2.14, 9.769, 22.736], [5.336, 6.268, 20.193], [5.637, 9.776, 22.732], [9.135, 0.523, 24.318], [5.637, 7.249, 22.933], [9.036, 9.689, 20.587], [5.636, 0.526, 24.316], [3.222, 5.349, 15.143], [2.872, 2.787, 14.204], [5.636, 1.999, 22.926], [5.593, 9.973, 20.63], [7.388, 8.363, 23.216], [7.387, 4.48, 24.689], [5.636, 5.775, 24.321], [0.388, 3.108, 23.218], [3.888, 4.48, 24.693], [0.442, 3.246, 21.137], [7.133, 7.211, 19.387], [3.159, 5.357, 17.138], [7.374, 0.429, 20.175], [4.031, 0.648, 20.224], [7.24, 8.477, 21.097], [9.119, 8.02, 19.455], [0.386, 4.478, 24.689], [9.137, 7.244, 22.923], [0.328, 9.537, 17.279], [7.39, 6.923, 24.743], [10.085, 6.98, 17.28], [7.387, 3.113, 23.215], [2.136, 7.241, 22.93], [2.227, 8.872, 19.167], [3.885, 8.361, 23.22], [9.151, 4.006, 20.399], [7.387, 9.731, 24.691], [0.385, 9.728, 24.687], [7.379, 3.233, 21.165], [2.137, 1.992, 22.928], [5.616, 3.034, 19.029], [3.925, 8.678, 21.13], [3.884, 6.921, 24.748], [5.764, 4.344, 20.563], [9.138, 1.994, 22.928], [0.087, 5.407, 19.85], [3.874, 3.584, 21.073], [2.042, 4.384, 20.527], [3.886, 3.112, 23.218], [3.769, 7.442, 19.38], [3.619, 8.988, 14.496], [2.052, 10.235, 20.545], [2.136, 5.772, 24.321], [5.636, 4.527, 22.734], [3.886, 1.672, 24.744], [3.888, 9.73, 24.693], [7.213, 1.798, 18.335], [7.385, 1.673, 24.742], [9.134, 9.772, 22.733], [7.684, 5.326, 19.773], [3.788, 1.942, 18.494], [9.137, 4.521, 22.732], [0.386, 1.67, 24.747], [9.298, 8.431, 15.066], [0.603, 7.277, 19.411], [2.41, 6.337, 20.438], [9.136, 5.774, 24.315], [9.048, 2.663, 18.935], [0.387, 8.358, 23.215], [2.139, 4.52, 22.737], [8.313, 6.082, 11.614], [0.042, 0.223, 19.857], [8.174, 3.378, 14.09], [5.404, 0.758, 17.83], [6.457, 9.309, 14.716], [0.451, 1.41, 17.801], [0.078, 8.211, 16.191], [0.752, 10.226, 14.821], [1.448, 7.595, 15.393], [3.474, 6.799, 13.569], [2.736, 3.939, 18.61], [5.518, 8.704, 19.057], [4.567, 6.485, 17.719], [6.463, 9.41, 16.857], [4.382, 3.093, 14.944], [2.546, 1.329, 16.912], [2.754, 0.226, 14.416], [9.765, 10.297, 13.355], [9.992, 2.397, 16.135], [7.029, 3.59, 12.314], [4.975, 1.486, 14.94], [4.336, 3.458, 16.658], [5.534, 7.3, 13.156], [3.685, 0.121, 11.848], [7.28, 7.624, 17.462], [5.393, 4.124, 14.007], [8.548, 0.874, 14.612]]}, "structure_after_r2SCAN": {"cell_angstrom": [10.5, 10.5, 30.0], "elements": "O O O O Si O O Si O Si O Si O O O O O Si Si O O Si Si Si O Si O O O Si O O O Si Si O O O Si O Si O O Si O Si O O Si O O O O O Si O O O O O O Si O Si Si O O O Si O O Si O O Hf O O O O O Hf O Hf Hf O O O Hf Hf O Hf Hf O O Hf Hf O O O O O O O O O Hf O O Hf Hf O O O O O O O Hf O O O Hf Hf Hf O Hf Hf O O O Hf O O O Hf O O O Hf O Hf O Hf O O O O O O Ce Tc O O Ce O O O Ce Tc O Ce Ce O Ce O O O O O O O", "tags": "111010101100111010101010011111110101000001110000000000011001110011110001112212122212112122222111111122121221212212112121112111222212211221112122111111111111111111111111111", "positions_angstrom": [[3.388, 5.439, 11.675], [7.863, 8.087, 9.898], [8.42, 0.131, 17.694], [5.884, 2.443, 5.524], [9.685, 2.264, 10.692], [0.564, 1.267, 5.439], [5.658, 9.318, 11.646], [8.22, 1.629, 8.324], [9.012, 5.931, 9.167], [4.349, 5.262, 10.41], [4.979, 0.571, 7.29], [3.121, 4.092, 7.707], [7.721, 8.526, 12.678], [1.378, 9.945, 9.976], [1.917, 7.823, 12.249], [8.508, 2.124, 5.285], [9.91, 8.255, 11.59], [9.2, 8.319, 5.901], [1.796, 8.675, 8.988], [8.0, 7.351, 5.295], [5.369, 0.738, 9.879], [5.835, 0.018, 8.543], [8.354, 7.765, 11.428], [1.862, 1.843, 8.801], [3.276, 1.653, 5.655], [4.632, 7.849, 8.976], [8.336, 1.847, 9.883], [3.413, 4.831, 9.12], [0.287, 5.806, 11.326], [0.785, 7.358, 11.278], [9.24, 3.838, 10.922], [1.108, 7.434, 9.708], [7.012, 6.582, 7.572], [9.375, 5.408, 10.66], [3.934, 6.487, 6.194], [3.365, 8.76, 9.357], [9.583, 1.3, 7.521], [5.411, 6.386, 5.5], [4.66, 1.943, 6.474], [0.157, 7.94, 5.252], [6.974, 6.236, 5.971], [1.299, 0.377, 12.408], [2.791, 1.574, 10.079], [8.305, 2.271, 15.295], [1.915, 0.639, 7.71], [9.534, 1.0, 5.918], [1.792, 3.168, 7.839], [2.84, 7.321, 5.335], [8.152, 7.243, 8.533], [7.395, 0.229, 8.136], [2.162, 9.77, 5.449], [4.149, 7.168, 7.636], [7.429, 4.682, 5.653], [3.195, 5.057, 6.419], [1.643, 8.293, 5.832], [6.053, 1.483, 12.24], [5.044, 6.715, 10.023], [9.048, 9.944, 5.65], [7.467, 2.858, 7.566], [1.049, 6.31, 17.142], [5.597, 4.256, 10.748], [6.09, 8.573, 13.051], [4.41, 3.12, 7.563], [1.981, 0.748, 6.064], [5.219, 0.361, 11.448], [0.443, 2.087, 9.718], [5.776, 8.91, 8.623], [9.452, 1.603, 12.118], [7.337, 3.072, 5.958], [9.196, 7.953, 7.504], [1.437, 8.235, 7.429], [2.216, 0.357, 11.089], [7.223, 2.357, 16.467], [0.386, 8.522, 20.652], [2.009, 0.478, 23.852], [0.257, 6.876, 24.276], [1.847, 1.177, 18.689], [2.013, 9.724, 22.268], [5.244, 6.254, 19.685], [5.51, 9.732, 22.264], [9.008, 0.479, 23.85], [5.51, 7.205, 22.465], [8.889, 9.603, 20.136], [5.509, 0.481, 23.849], [2.861, 4.948, 14.798], [2.569, 2.525, 13.948], [5.509, 1.955, 22.459], [5.453, 9.963, 20.157], [7.26, 8.318, 22.748], [7.26, 4.436, 24.221], [5.509, 5.731, 23.853], [0.261, 3.064, 22.75], [3.761, 4.435, 24.225], [0.346, 3.167, 20.678], [7.047, 7.176, 18.914], [2.597, 5.162, 16.775], [7.265, 0.436, 20.012], [3.857, 0.654, 19.896], [7.096, 8.422, 20.621], [8.984, 7.855, 19.068], [0.26, 4.434, 24.221], [9.01, 7.2, 22.455], [0.054, 8.648, 17.074], [7.263, 6.878, 24.275], [9.144, 6.196, 16.324], [7.26, 3.068, 22.747], [2.01, 7.197, 22.462], [2.119, 8.729, 18.619], [3.758, 8.316, 22.752], [9.078, 4.062, 20.039], [7.26, 9.686, 24.223], [0.258, 9.684, 24.219], [7.239, 3.146, 20.626], [2.01, 1.947, 22.46], [5.432, 3.026, 18.647], [3.775, 8.686, 20.662], [3.757, 6.877, 24.28], [5.621, 4.347, 20.142], [9.011, 1.95, 22.46], [-0.041, 5.435, 19.579], [3.74, 3.603, 20.637], [1.884, 4.365, 20.114], [3.759, 3.067, 22.75], [3.779, 7.463, 18.919], [3.314, 8.563, 14.604], [1.959, 10.087, 20.069], [2.009, 5.727, 23.854], [5.509, 4.483, 22.266], [3.759, 1.627, 24.276], [3.761, 9.685, 24.225], [7.151, 1.878, 18.441], [7.258, 1.628, 24.274], [9.007, 9.728, 22.265], [7.55, 5.288, 19.331], [3.719, 1.799, 18.055], [9.01, 4.477, 22.264], [0.259, 1.625, 24.279], [8.932, 8.58, 14.954], [0.512, 7.275, 18.933], [2.328, 6.294, 19.702], [9.009, 5.73, 23.847], [9.05, 2.653, 18.635], [0.26, 8.313, 22.747], [2.012, 4.476, 22.269], [8.241, 6.136, 11.614], [-0.067, 0.169, 19.56], [7.907, 3.287, 14.057], [5.553, 0.61, 17.78], [5.883, 9.446, 14.377], [0.0, 1.051, 17.438], [-0.427, 7.525, 15.802], [0.603, 10.481, 14.982], [0.712, 7.14, 14.599], [3.343, 6.659, 13.477], [2.445, 3.703, 18.25], [5.449, 8.663, 18.601], [3.948, 6.433, 17.214], [6.778, 9.675, 16.381], [4.052, 3.084, 14.634], [2.923, 0.905, 16.398], [2.778, -0.016, 14.51], [9.789, 10.302, 13.375], [9.827, 2.46, 15.901], [6.94, 3.414, 12.194], [4.846, 1.564, 14.64], [4.05, 3.379, 16.377], [5.454, 7.114, 13.097], [3.644, 0.228, 11.91], [7.105, 7.764, 16.996], [5.057, 4.016, 13.55], [8.345, 0.75, 14.671]]}, "run_times": ["melt and quench of 2 cells with the learned potential PET-MAD, 64 runs (171 atoms): 2,659 to 7,281 s each on 4 vCPUs (AMD EPYC, Intel Xeon).", "r²SCAN relaxation, 127 runs (171 atoms): 703 to 15,956 s each on 16 vCPUs (AMD EPYC, Intel Xeon).", "HSE06 single point, 4 runs (171 atoms): 905 to 3,491 s each on 16 vCPUs (AMD EPYC, Intel Xeon).", "r²SCAN relaxation, with no result as it passed its time limit: 21,604 s on 16 vCPUs (AMD EPYC)."]}